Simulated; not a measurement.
{"formula": "Sr2Pd3O8", "space_group": "C2/m", "property": "dielectric response", "method": {"name": "r²SCAN perturbation theory, at 0 K", "program": "dft", "known_error": "In our tests against measurements, in r²SCAN, electronic permittivities over 5, in transition metals' compounds, were typically 16% too high (12 crystals), and static ones under 20 in those compounds were 13% off (10, mostly measured at room temperature)."}, "notes": ["In our tests on crystals that have gaps under 1.5 eV and no Pb or Bi, the electronic permittivity was up to 40% off.", "The indices and the reflectance, at normal incidence, hold well below the gap and above the vibrations, and the polarisability is by Clausius and Mossotti's relation. A single permittivity is a mean over directions, and the single index and the reflectance follow from the mean electronic permittivity. The principal indices are listed lowest first, and the birefringence is their spread.", "Tensors have x along a and y in the plane of a and b, and a Born tensor is that of the atom at its site's listed position, with a row for each direction of the field. An element's sites are numbered in the structure's order.", "The listed frequencies are harmonic, at Γ and transverse, with each degenerate set given once. Stability away from Γ wasn't calculated.", "The remaining notes are on the crystal's structure and ground state.", "In our tests on compounds of Rh, Ir, Pd, Pt or Au with oxygen or a halogen, the gap in r²SCAN was typically 30 to 50% narrower than HSE06's, which may itself be too wide."], "caution": "Some of these results are doubtful; see the notes after them.", "values": {"static_permittivity": 10.6, "electronic_permittivity": 6.11, "ionic_permittivity": 4.49, "refractive_index": 2.47, "principal_refractive_indices": [2.047, 2.649, 2.671], "birefringence": 0.624, "reflectance_below_the_gap": 0.18, "electronic_polarisability_Å3_per_formula_unit": 27.0, "static_permittivity_tensor": [[8.53, 0, -0.81], [0, 12.2, 0], [-0.81, 0, 11.1]], "electronic_permittivity_tensor": [[4.46, 0, -0.83], [0, 7.13, 0], [-0.83, 0, 6.75]], "born_charges_e": [{"site": "Sr", "mean": 2.74, "tensor": [[3.49, 0, 0.45], [0, 2.32, 0], [0.61, 0, 2.42]]}, {"site": "Pd1", "mean": 2.91, "tensor": [[2.21, 0, -1.71], [0, 2.45, 0], [-2.31, 0, 4.09]]}, {"site": "Pd2", "mean": 3.17, "tensor": [[0.98, 0, -0.54], [0, 4.88, 0], [-0.14, 0, 3.63]]}, {"site": "O1", "mean": -2.0, "tensor": [[-1.03, 0, 0.35], [0, -2.73, 0], [0.06, 0, -2.24]]}, {"site": "O2", "mean": -1.66, "tensor": [[-1.46, 0, 0.45], [0, -2.76, 0], [0.5, 0, -0.77]]}, {"site": "O3", "mean": -1.85, "tensor": [[-1.54, -0.65, 0.07], [-0.76, -1.47, 0.06], [0.07, 0.43, -2.55]]}], "infrared_active_frequencies_cm-1": [135, 136, 159, 199, 233, 265, 320, 333, 382, 452, 459, 494, 522, 546, 546, 582, 586, 602], "permittivity_that_each_adds": [0.45, 0.33, 0.51, 0.6, 0.13, 0.03, 0.0, 0.01, 0.04, 0.0, 0.5, 0.69, 0.47, 0.31, 0.07, 0.07, 0.08, 0.2], "other_optical_frequencies_cm-1": [138, 139, 149, 197, 219, 230, 277, 313, 365, 415, 459, 510, 512, 517, 545, 554, 592, 631], "highest_polar_longitudinal_frequency_cm-1": 655}, "structure": {"cell": {"a": 11.636, "b": 6.207, "c": 5.277, "beta": 109.78}, "sites": [["Sr", "4i", 0.2788, 0, 0.8339], ["Pd", "2a", 0, 0, 0], ["Pd", "4h", 0, 0.2527, 0.5], ["O", "4i", 0.0931, 0, 0.4021], ["O", "4i", 0.4009, 0, 0.5453], ["O", "8j", 0.1002, 0.2219, 0.8909]], "relaxed_in": "r²SCAN", "starting_structure": "a calculated one from the Alexandria database"}, "ground_state": {"method": "r²SCAN", "program": "dft", "energy_above_hull_meV_per_atom": 0, "magnetic_order": "none"}, "notes_on_the_results": {"notes": ["The k-mesh may be coarse for the vibrations. It wasn't refined further, since a small error in their forces would change the static permittivity by under 4%.", "The least direct gap is only 1.22 eV in r²SCAN, whose gaps are usually too narrow, so the electronic permittivity and the figures that grow with it may be too large. In our tests r²SCAN's ε∞ was 7% above measurement in GaAs, but 29% in Cu₂O, whose band edge has d states.", "Of the 4.49 that the ions add to the mean permittivity, 0.69 comes from the vibration at 494 cm⁻¹ (kinetic energy 81% O and 19% Pd), 0.60 from that at 199 cm⁻¹ (47% Pd, 40% Sr and 13% O) and 0.51 from that at 159 cm⁻¹ (53% Sr, 30% Pd and 18% O). The lowest vibration that adds 0.1 or more is at 135 cm⁻¹ (63% Sr and 28% Pd), and adds 0.45. The polar vibrations' mean frequency, weighted by what each adds and taken over inverse squares, is 223 cm⁻¹.", "The lowest optical vibration's kinetic energy is 63% Sr and 28% Pd, and the highest one's 97% O.", "The structure's symmetry forbids piezoelectricity."]}, "run_times": {"this_property": ["r²SCAN DFPT Γ-point phonons, permittivity and Born charges with their ground state (13 atoms, 135 k-points, further k-points of its own for the field's response): 91 s on 16 vCPUs (Intel Xeon)."]}}